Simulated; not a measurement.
{"formula": "NbPd8", "space_group": "I4/mmm", "property": "Bader charges", "method": {"name": "r²SCAN, with Bader's analysis of the density", "program": "our DFT code", "known_error": "In our tests on over 100 crystals, our DFT code's and VASP's mean charges of an element differed by 0.01 e in the median, and by about 0.3 e at most, in perchlorates, where our DFT code's match a calculation with all the electrons."}, "notes": ["Sites are numbered by element in the order of the structure's list, and are given only where an element's atoms differ by 0.05 e or more.", "A Bader charge is not an oxidation state: in a salt it's usually smaller, and in an alloy it also counts how the atoms share the space.", "Our own script averages the atoms' charges, and gives any maximum of the density on a bond between two like atoms of a non-metal or metalloid to those atoms.", "Electrons between the atoms, as in an electride, count as an atom's unless the density has a maximum there."], "values": {"mean_charges_e": {"Nb": 1.61, "Pd": -0.2}, "charges_of_unlike_sites_e": {"Pd1": -0.24, "Pd2": -0.16}, "mean_basin_volumes_Å3": {"Nb": 12.2, "Pd": 15.4}}, "structure": {"cell": {"a": 8.295, "c": 3.938}, "sites": [["Nb", "2a", 0, 0, 0], ["Pd", "8h", 0.3362, 0.3362, 0], ["Pd", "8i", 0.3294, 0, 0]], "relaxed_in": "r²SCAN", "starting_structure": "a calculated one from the Open Quantum Materials Database"}, "ground_state": {"method": "r²SCAN", "program": "our DFT code", "energy_above_hull_meV_per_atom": 0, "magnetic_order": "none"}, "run_times": {"this_property": ["Our DFT code, r²SCAN single point with Bader charges (9 atoms, 648 k-points): 22 s on 4 vCPUs (AMD EPYC)."]}}